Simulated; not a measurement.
{"formula": "Hf6RuTe2", "space_group": "P-62m", "property": "Mössbauer parameters", "of": {"nucleus": "99Ru"}, "method": {"name": "r²SCAN", "program": "dft", "known_error": "In our tests its isomer shifts missed 11 measured ones by 0.06 mm/s on average, of a range of 1.9."}, "notes": ["The parameters are for atoms at rest. Velocities are for the γ ray of 89.4 keV. The coupling is eQVzz, for the excited level's tabulated quadrupole moment Q of +231 mb (Stone, IAEA, INDC(NDS)-0833, 2021).", "The isomer shift is against Ru metal, from the density at the nucleus by a straight line that is fitted to the measured shifts of 11 sites. Four of those are complex ions, which we calculated in salts of our own choice. We haven't compared this nucleus's calculated couplings with measured ones.", "Spin–orbit coupling is left out, which can move the gradients at and beside Hf and Te. In our tests it moved some heavy elements' by next to nothing, and Bi's in Bi₂Se₃ by over half."], "values": {"sites": {"Ru": {"isomer_shift_mm_per_s": 0.23, "quadrupole_coupling_mm_per_s": 1.28, "Vzz_1e21_V_per_m2": 16.5, "asymmetry": 0, "Vzz_axis": "along c"}}}, "structure": {"cell": {"a": 7.806, "c": 3.562}, "sites": [["Hf", "3f", 0.402, 0, 0], ["Hf", "3g", 0.7517, 0, 0.5], ["Ru", "1a", 0, 0, 0], ["Te", "2d", "1/3", "2/3", 0.5]], "relaxed_in": "r²SCAN", "starting_structure": "a calculated one from the Open Quantum Materials Database"}, "ground_state": {"method": "r²SCAN", "program": "dft", "energy_above_hull_meV_per_atom": 68, "magnetic_order": "none"}, "notes_on_the_results": {"notes": ["By Löwdin's projections, Ru's d orbitals hold 7.39 electrons, and dxy + dx²−y² − (dxz + dyz)/2 − dz² is +0.06, with z along the axis of Vzz. These counts move charge from anions to cations, so they compare only between sites with like neighbours, and to about 0.03 electron. A positive imbalance makes Vzz more positive, but uneven p orbitals, which aren't counted, often outweigh it."]}, "run_times": {"this_property": ["r²SCAN single point with electric field gradients (9 atoms, 2,783 k-points): 21 s on 16 vCPUs (AMD EPYC).", "r²SCAN single point with electric field gradients (9 atoms, 1,152 k-points): 2.8 min on 4 vCPUs (Intel Xeon).", "r²SCAN single point (9 atoms, 686 k-points): 2.6 min on 4 vCPUs (Intel Xeon).", "Together these used 27 vCPU-minutes."]}}